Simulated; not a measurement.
{"formula": "CsHg2MnI8", "space_group": "P-1", "property": "plasma frequency and Fermi velocity", "method": {"name": "r²SCAN+U+rVV10 (U = 1.7 eV on Mn)", "program": "The DFT code and BoltzTraP2 26.3.1", "known_error": "In our tests on 28 metals, its plasma frequencies missed the measured ones by 13% in the median and were mostly too high, most of all in the magnets Fe and FeSn, at 1.7 and 2.6 times the measured."}, "notes": ["BoltzTraP2 interpolated the bands from 626 irreducible k-points. The sums over the Fermi surface are at 300 K, without spin–orbit coupling. The plasma frequency is Drude's, unscreened. All electrons are taken to have one mean free path λ, which isn't calculated. Correlations that make electrons heavier are left out.", "These figures depend on the U, and this method can leave a real Mott insulator metallic.", "These are the figures of the magnetic order that is given, and can change much with that order.", "The remaining notes are on the crystal's structure and ground state.", "The crystal's structure is within 0.1 Å of space group C2/m.", "r²SCAN+U+rVV10 can choose the wrong magnetic order, or give one to a crystal that really has none."], "caution": "The crystal's structure or ground state is in some doubt; see the notes after the results.", "structure": {"cell": {"a": 7.239, "b": 7.245, "c": 10.423, "alpha": 80.48, "beta": 80.77, "gamma": 65.95}, "sites": [["Cs", "1a", 0, 0, 0], ["Hg", "2i", 0.3674, 0.3693, 0.2987], ["Mn", "1b", 0, 0, 0.5], ["I", "2i", 0.1996, 0.7037, 0.6998], ["I", "2i", 0.2269, 0.226, 0.5395], ["I", "2i", 0.2971, 0.7991, 0.3006], ["I", "2i", 0.3258, 0.3242, 0.0529]], "relaxed_in": "r²SCAN+U+rVV10 (U = 1.7 eV on Mn)", "starting_structure": "a calculated one from the Alexandria database"}, "values": {"plasma_frequency_eV": 0.96, "rms_fermi_velocity_1e5_m_per_s": 1.58, "resistivity_times_mean_free_path_1e-16_ohm_m2": 94.8, "lowest_plasma_frequency_eV": 0.42, "highest_plasma_frequency_eV": 1.35, "resistivity_times_mean_free_path_along_best_axis_1e-16_ohm_m2": 59.3, "resistivity_times_mean_free_path_along_worst_axis_1e-16_ohm_m2": 357, "spin_polarisation_of_current_percent": 81}, "ground_state": {"method": "r²SCAN+U+rVV10", "program": "dft", "energy_above_hull_meV_per_atom": 76, "magnetic_order": "ferromagnetic", "kind_of_order_is_decided_in_this_method": false}, "notes_on_the_results": {"notes": ["The plasma frequency is 1.35 eV along [1−10], 0.89 at 7° from [110] and 0.42 at 4° from c, with a root mean square of 0.96.", "The resistivity times λ is 59.3 × 10⁻¹⁶ Ω m² at 2° from [1−10], 83.6 at 5° from [110] and 357 at 5° from the normal to the ab plane, with a harmonic mean of 94.8.", "The mean plasma frequency is 0.92 eV for the majority spin and 0.29 eV for the minority spin, which add in squares. In these sums the two spins have 0.53 and 0.05 states per eV and atom, with root-mean-square velocities of 1.58 and 1.66 × 10⁵ m/s. With one relaxation time, the current's spin polarisation is 81%, in favour of the majority spin.", "The remaining notes are on the crystal's structure and ground state.", "The magnetic order is undecided, since the lowest states are too close to rank with confidence.", "The ground state's Fermi level lies about 0.3 eV below a gap of about 1.6 eV, with 1 hole between them for every 12 atoms.", "The crystal comes out as a metal with its U, which suits insulators: a U favours moments, and an order of charges or orbitals that would open a gap can be missed."]}, "run_times": {"this_property": ["r²SCAN+U+rVV10 single point with band energies, 5 runs (12 atoms, 224 k-points, spin-polarised): from 1.7 min (bands at 86 k-points) to 3.7 min (bands at 626 k-points) on 16 vCPUs (Intel Xeon), summing to 12 min.", "BoltzTraP2, band interpolation and Boltzmann transport, 3 runs (12 atoms, 12 bands): from 1 s (86 irreducible k-points) to 2 s (626 irreducible k-points) on 4 vCPUs (AMD EPYC), summing to 4 s.", "Together these used 3.2 vCPU-hours."]}}